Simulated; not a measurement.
{"formula": "C12H22O4Pb", "space_group": "P-1", "property": "relaxed structure and formation energy", "method": {"name": "r²SCAN+rVV10", "program": "dft", "known_error": "On molecular and organic crystals with hydrogen in our tests, none with a Hubbard U, it put 14 formation energies 0.1 eV per atom below their measured enthalpies, and made volumes 5% too small, on average. Its competing phases and elements may have used one too. Put on one zero, their energies agreed within 0.13 meV per atom in nine of ten, but about one magnetic run in fifty ended in another state."}, "notes": ["A learned potential took the relaxation's first steps, and DFT finished it. No distortion of lower symmetry was looked for, except any that an order of spins or orbitals brings, so the crystal may be unstable against one.", "The values with spin–orbit coupling rest on a further run, with no atom moved. All the others leave it out.", "The hull is built from a list of measured and predicted phases of these elements, in the same method. Most of those were relaxed by a learned potential and then loosely by DFT, which in a few left the potential's cell as it was.", "Without spin–orbit coupling, which lowers free atoms of Tl, Pb, Bi and Po, the cohesive energy is too high.", "The formation energy leaves out zero-point energy, which matters with so much hydrogen.", "An organic compound can lie far above the hull and still keep, since its bonds change only over high barriers.", "The groups are judged by their atoms' distances, and leave out bonds to metals.", "A label such as H1 counts that element's sites, in the structure's order.", "The formation energy is relative to fcc Pb, H₂ molecules, graphite and O₂ molecules.", "Our list of phases has no other structure of this formula, so none was compared.", "The gap in r²SCAN+rVV10 is typically 20 to 30% too narrow, by our tests.", "With spin–orbit coupling a gap in r²SCAN+rVV10 is usually too narrow, so it needn't be nearer the real one than the gap without."], "values": {"formation_energy_eV_per_atom": -0.39, "energy_above_hull_meV_per_atom": 56, "cohesive_energy_eV_per_atom": 4.45, "band_gap_eV": 4.62, "gap_is_direct": false, "least_direct_gap_eV": 4.76, "density_g_per_cm3": 2.19, "volume_Å3_per_atom": 8.51, "magnetic_order": "none", "formation_energy_with_spin_orbit_eV_per_atom": -0.382, "band_gap_with_spin_orbit_eV": 4.35, "least_direct_gap_with_spin_orbit_eV": 4.39, "covalent_groups_of_non_metals_per_formula_unit": {"C6H11O2": 2}, "dimensions_of_bonding": 2, "is_polar": false, "nearest_neighbours_Å": {"H–C": 1.09, "C–O": 1.26, "Pb–O": 2.41}, "neighbours": {"Pb": "7 O at 2.41 to 2.81 Å [1 more O at 3.33 Å]", "H1, H2, H3, H4, H5, H6, H7, H8, H9, H10, H11, H12, H13, H14, H15, H16, H17, H18, H19, H20, H21 and H22": "1 C at 1.09 to 1.10 Å", "C1, C2, C5, C6, C8, C9, C11 and C12": "2 H at 1.09 to 1.10 Å (104 to 109° apart) and 2 C at 1.50 to 1.53 Å (C–C–C 111 to 115°)", "C3 and C7": "2 O at 1.26 to 1.27 Å (121° apart) and 1 C at 1.50 to 1.51 Å", "C4 and C10": "3 H at 1.09 Å and 1 C at 1.52 Å", "O1, O3 and O4": "1 C at 1.26 to 1.27 Å and 2 Pb at 2.51 to 2.81 Å", "O2": "1 C at 1.26 Å and 1 Pb at 2.41 Å (C–O–Pb 95°)"}, "shortest_distances_of_other_pairs_Å": {"Pb–C": 2.81}, "lowest_mixture_of_other_formulas": [{"formula": "CH4", "space_group": "I-43m", "share_of_atoms": 0.598, "formation_energy_eV_per_atom": -0.258, "structure_is_from": "the Materials Project"}, {"formula": "C", "share_of_atoms": 0.171}, {"formula": "Pb3(CO3)2(OH)2", "space_group": "C2", "share_of_atoms": 0.128, "formation_energy_eV_per_atom": -1.428, "structure_is_from": "our own calculations"}, {"formula": "H2O", "space_group": "R-3", "share_of_atoms": 0.103, "formation_energy_eV_per_atom": -1.067, "structure_is_from": "the Materials Project"}], "energy_above_that_mixture_meV_per_atom": 56}, "structure": {"cell": {"a": 4.591, "b": 7.131, "c": 20.38, "alpha": 86.55, "beta": 85.18, "gamma": 89.7}, "sites": [["Pb", "2i", 0.2207, 0.2521, 0.4647], ["H", "2i", 0.05, 0.4367, 0.2256], ["H", "2i", 0.0311, 0.3067, -0.0074], ["H", "2i", 0.111, 0.4504, 0.099], ["H", "2i", 0.1867, 0.8708, 0.9638], ["H", "2i", 0.1269, 0.6909, 0.301], ["H", "2i", 0.1873, 0.208, 0.2261], ["H", "2i", 0.1577, 0.7205, 0.1744], ["H", "2i", 0.2302, 0.8895, 0.8371], ["H", "2i", 0.2343, 0.2175, 0.0999], ["H", "2i", 0.2808, 0.9114, 0.7123], ["H", "2i", 0.2473, 0.9256, 0.2993], ["H", "2i", 0.3073, 0.6355, 0.9659], ["H", "2i", 0.2421, 0.1537, 0.8908], ["H", "2i", 0.2935, 0.9493, 0.1742], ["H", "2i", 0.2844, 0.1714, 0.7651], ["H", "2i", 0.3611, 0.6588, 0.8387], ["H", "2i", 0.3376, 0.1679, 0.6369], ["H", "2i", 0.4228, 0.6867, 0.7127], ["H", "2i", 0.4436, 0.8158, 0.0666], ["H", "2i", 0.3946, 0.379, 0.8929], ["H", "2i", 0.4306, 0.4094, 0.6392], ["H", "2i", 0.4222, 0.4, 0.7645], ["C", "2i", 0.0155, 0.7107, 0.7749], ["C", "2i", 0.0366, 0.3043, 0.0994], ["C", "2i", 0.0864, 0.736, 0.6494], ["C", "2i", 0.1141, 0.7252, 0.963], ["C", "2i", 0.16, 0.7425, 0.8378], ["C", "2i", 0.216, 0.7635, 0.7135], ["C", "2i", 0.2774, 0.7514, 0.4224], ["C", "2i", 0.3221, 0.7794, 0.2991], ["C", "2i", 0.3602, 0.8015, 0.1737], ["C", "2i", 0.4485, 0.2302, 0.8894], ["C", "2i", 0.4816, 0.7331, 0.3611], ["C", "2i", 0.5121, 0.7481, 0.2358], ["O", "2i", 0.1721, 0.9099, 0.4348], ["O", "2i", 0.1705, 0.3269, 0.3495], ["O", "2i", 0.2106, 0.6066, 0.4602], ["O", "2i", 0.2324, 0.7796, 0.5949]], "relaxed_in": "r²SCAN+rVV10", "before_relaxation": {"source": "a measured one from the Crystallography Open Database", "space_group": "P-1", "cell": {"a": 4.74, "b": 7.192, "c": 20.573, "alpha": 86.98, "beta": 84.79, "gamma": 89.18}, "sites": [["Pb", "2i", 0.2107, 0.2543, 0.464], ["H", "2i", 0.018, 0.4295, 0.228], ["H", "2i", 0.0275, 0.3057, 0.0019], ["H", "2i", 0.0754, 0.4416, 0.101], ["H", "2i", 0.1394, 0.8658, 0.9606], ["H", "2i", 0.1396, 0.7092, 0.3051], ["H", "2i", 0.1637, 0.2272, 0.2279], ["H", "2i", 0.1693, 0.7468, 0.1777], ["H", "2i", 0.1977, 0.8785, 0.8341], ["H", "2i", 0.2129, 0.2375, 0.1024], ["H", "2i", 0.2547, 0.8988, 0.7147], ["H", "2i", 0.2594, 0.9165, 0.3017], ["H", "2i", 0.2805, 0.6624, 0.9615], ["H", "2i", 0.2881, 0.1691, 0.8879], ["H", "2i", 0.3198, 0.9442, 0.1777], ["H", "2i", 0.3266, 0.191, 0.7619], ["H", "2i", 0.3343, 0.6741, 0.8354], ["H", "2i", 0.3685, 0.1772, 0.6356], ["H", "2i", 0.3899, 0.694, 0.7126], ["H", "2i", 0.4276, 0.8099, 0.0768], ["H", "2i", 0.4359, 0.368, 0.8873], ["H", "2i", 0.4494, 0.3923, 0.6386], ["H", "2i", 0.4722, 0.3895, 0.7626], ["C", "2i", 0.0197, 0.7054, 0.7727], ["C", "2i", 0.0315, 0.3073, 0.1019], ["C", "2i", 0.0771, 0.7365, 0.6475], ["C", "2i", 0.102, 0.7323, 0.9601], ["C", "2i", 0.153, 0.7442, 0.8349], ["C", "2i", 0.2098, 0.7654, 0.7125], ["C", "2i", 0.2642, 0.752, 0.4245], ["C", "2i", 0.3152, 0.7833, 0.3022], ["C", "2i", 0.3552, 0.8082, 0.1772], ["C", "2i", 0.47, 0.2334, 0.8859], ["C", "2i", 0.4723, 0.7359, 0.363], ["C", "2i", 0.489, 0.7459, 0.2385], ["O", "2i", 0.1712, 0.9071, 0.4397], ["O", "2i", 0.1767, 0.3143, 0.3484], ["O", "2i", 0.1953, 0.6062, 0.459], ["O", "2i", 0.2195, 0.7681, 0.5944]]}}, "measured": ["Measured at 100 K: a = 4.740 Å, b = 7.192 Å, c = 20.573 Å, α = 86.98°, β = 84.79° and γ = 89.18° (Journal of Materials Chemistry C, 2014; COD 7233906). The relaxed volume is 4.8% smaller. In the measured cell, the relaxed fractional coordinates put every atom but H within 0.13 Å of its measured place, and every H within 0.25 Å. A measured place of H is often rough, above all where it was found with X-rays, which hardly see H and put it too near the atom that it is bonded to."], "notes_on_the_results": {"notes": ["Through its 7 O, Pb shares edges with 2 Pb, and corners with 2 Pb. That count leaves out C.", "The strongest bonds, judged by their lengths, form layers, and the shortest contact between those is H–H at 2.50 Å. Between atoms other than H it is C–C at 3.59 Å.", "No moments survive from a start with parallel spins.", "The band gap is indirect, from a point near k = (0.31, 0.5, 0.5) to the zone-boundary point k = (0, 0, 0.5). The least direct gap lies at the zone-boundary point k = (0, 0.5, 0). Here k is in the reciprocal axes of the conventional cell."]}, "run_times": {"relaxation_and_ground_state": ["The learned potential PET-MAD, first guess at the structure, which DFT may not use (78 atoms): 60 s on 4 vCPUs (AMD EPYC).", "r²SCAN+rVV10 single point, 2 runs (78 atoms): 10 s (12 k-points) and 17 s (15 k-points, spin-polarised) on 16 vCPUs (AMD EPYC).", "r²SCAN+rVV10 relaxation, 2 runs (78 atoms): 33 s (15 k-points, 12 steps) and 35 s (64 k-points, 2 steps) on 16 vCPUs (AMD EPYC).", "r²SCAN+rVV10 single point with band energies, 2 runs (78 atoms, 18 k-points): 23 s (bands at 43 k-points) and 29 s (bands at 65 k-points) on 16 vCPUs (AMD EPYC).", "r²SCAN+rVV10+SOC single point with band energies, 2 runs (78 atoms, 12 k-points): 38 s (bands at 14 k-points) and 41 s (with a search for the band edges over many further k-points) on 16 vCPUs (AMD EPYC).", "Together these used 64 vCPU-minutes."]}}